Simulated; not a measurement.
{"formula": "LiSrLaTi3O9", "space_group": "P3m1", "property": "relaxed structure and formation energy", "method": {"name": "r²SCAN", "program": "dft", "known_error": "On oxides and halides in our tests, it missed measured formation enthalpies by 0.07 eV per atom and volumes by 1% on average. Its competing phases and elements may have used any of our builds. Put on one zero, their energies agreed within 0.13 meV per atom in nine of ten, but about one magnetic run in fifty ended in another state."}, "notes": ["A learned potential took the relaxation's first steps, and DFT finished it. No distortion of lower symmetry was looked for, except any that an order of spins or orbitals brings, so the crystal may be unstable against one.", "The hull is built from a list of measured and predicted phases of these elements, in the same method. Most of those were relaxed by a learned potential and then loosely by DFT, which in a few left the potential's cell as it was.", "In our tests the cohesive energies of 22 transition metals missed by 0.4 eV per atom on average, and a compound carries its elements' errors in proportion.", "A label such as Ti1 counts that element's sites, in the structure's order.", "Our list of phases has no other structure of this formula, so none was compared.", "The relaxed crystal is itself among the listed phases, one from the Materials Project.", "The gap in r²SCAN is typically 20 to 30% too narrow, by our tests."], "structure": {"cell": {"a": 5.484, "c": 6.795}, "sites": [["Li", "1a", 0, 0, 0], ["Sr", "1b", "1/3", "2/3", 0.4394], ["La", "1c", "2/3", "1/3", 0.7813], ["Ti", "1a", 0, 0, 0.6001], ["Ti", "1b", "1/3", "2/3", 0.9568], ["Ti", "1c", "2/3", "1/3", 0.2712], ["O", "3d", 0.1652, 0.8348, 0.7969], ["O", "3d", 0.5015, 0.4985, 0.1239], ["O", "3d", 0.827, 0.173, 0.4738]], "relaxed_in": "r²SCAN", "before_relaxation": {"source": "a calculated one from the Alexandria database", "space_group": "P3m1", "cell": {"a": 5.53, "c": 6.866}, "sites": [["Li", "1a", 0, 0, 0], ["Sr", "1b", "1/3", "2/3", 0.4355], ["La", "1c", "2/3", "1/3", 0.7754], ["Ti", "1a", 0, 0, 0.5995], ["Ti", "1b", "1/3", "2/3", 0.9537], ["Ti", "1c", "2/3", "1/3", 0.2676], ["O", "3d", 0.1652, 0.8348, 0.7975], ["O", "3d", 0.5012, 0.4988, 0.1244], ["O", "3d", 0.8267, 0.1733, 0.4752]]}}, "values": {"formation_energy_eV_per_atom": -3.34, "energy_above_hull_meV_per_atom": 54, "cohesive_energy_eV_per_atom": 6.47, "band_gap_eV": 2.57, "gap_is_direct": false, "least_direct_gap_eV": 2.74, "density_g_per_cm3": 4.89, "volume_Å3_per_atom": 11.8, "magnetic_order": "none", "dimensions_of_bonding": 3, "is_polar": true, "nearest_neighbours_Å": {"Ti–O": 1.85, "Li–O": 2.09, "La–O": 2.59, "Sr–O": 2.67}, "neighbours": {"Li": "3 O at 2.09 Å [LiO₃, with angles of 81°]", "Sr": "12 O (3 at 2.67, 6 at 2.75 and 3 at 2.91 Å) [SrO₁₂ cuboctahedron]", "La": "12 O (3 at 2.59, 6 at 2.74 and 3 at 2.81 Å) [LaO₁₂ cuboctahedron]", "Ti1, Ti2 and Ti3": "6 O at 1.85 to 2.06 Å [TiO₆ octahedron, uneven bonds, angles 80 to 100°]", "O1": "2 Ti at 1.93 and 2.06 Å, 1 Li at 2.09 Å, 2 La at 2.74 Å and 1 Sr at 2.91 Å", "O2": "2 Ti at 1.86 and 1.96 Å (177° apart), 1 Sr at 2.67 Å and 1 La at 2.81 Å", "O3": "2 Ti at 1.85 and 2.05 Å (165° apart), 1 La at 2.59 Å and 2 Sr at 2.75 Å"}, "shortest_distances_of_other_pairs_Å": {"Li–Ti": 2.72, "Sr–Ti": 3.28, "La–Ti": 3.33, "Li–La": 3.5, "Ti–Ti": 3.82, "Sr–La": 3.93}, "lowest_mixture_of_other_formulas": [{"formula": "SrTiO3", "space_group": "I4/mcm", "share_of_atoms": 0.333, "formation_energy_eV_per_atom": -3.454, "structure_is_from": "the Materials Project"}, {"formula": "La2Ti4O11", "space_group": "C2/c", "share_of_atoms": 0.283, "formation_energy_eV_per_atom": -3.536, "structure_is_by_analogy": true}, {"formula": "Li2TiO3", "space_group": "C2/c", "share_of_atoms": 0.2, "formation_energy_eV_per_atom": -2.871, "structure_is_from": "the Materials Project"}, {"formula": "La2Ti2O7", "space_group": "P2_1", "share_of_atoms": 0.183, "formation_energy_eV_per_atom": -3.639, "structure_is_from": "the Materials Project"}], "energy_above_that_mixture_meV_per_atom": 54}, "notes_on_the_results": {"notes": ["Through its 3 O, Li shares a face with 1 Ti, edges with 3 La, and corners with 3 Sr and 3 Ti. Through its 12 O, Sr shares faces with 3 La and 8 Ti, and corners with 3 Li, 6 Sr and 3 La. Through its 12 O, La shares faces with 3 Sr and 8 Ti, edges with 3 Li, and corners with 3 Sr and 6 La. Through its 6 O, Ti1 shares faces with 1 Li, 3 Sr and 3 La, and corners with 6 Ti (Ti–O–Ti 165 to 174°). Through its 6 O, Ti2 shares faces with 2 Sr and 3 La, and corners with 3 Li and 6 Ti (Ti–O–Ti 174 to 177°). Through its 6 O, Ti3 shares faces with 3 Sr and 2 La, and corners with 6 Ti (Ti–O–Ti 165 to 177°).", "The formation energy is relative to bcc Li, fcc Sr (ferromagnetic in r²SCAN, unlike the real metal; the moments lower that metal by about 8 meV per Sr atom), double hcp La, ω-Ti (lower in r²SCAN than its usual form) and O₂ molecules.", "No moments survive from a start with parallel spins.", "The band gap is indirect, from A to Γ. The least direct gap lies at Γ."]}, "run_times": {"relaxation_and_ground_state": ["The learned potential PET-MAD, first guess at the structure, which DFT may not use (15 atoms): 17 s on 4 vCPUs (AMD EPYC).", "r²SCAN single point, 2 runs (15 atoms): 31 s (288 k-points) and 34 s (72 k-points, spin-polarised) on 4 vCPUs (Intel Xeon).", "r²SCAN relaxation (15 atoms, 72 k-points, 6 steps): 31 s on 4 vCPUs (Intel Xeon).", "r²SCAN single point with band energies, 4 runs (15 atoms, 72 k-points): from 17 s (bands at 6 k-points) to 31 s (bands at 38 k-points) on 4 vCPUs (Intel Xeon), summing to 82 s.", "Together these used 13 vCPU-minutes."]}}